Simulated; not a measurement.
{"series": "Hf(CH3NCH2)(N(CH3)2)2(Cp)* (Cp is cyclopentadienyl, C5H5), on the clean faces of conductors", "what_changes": "the face", "about": "These values are gathered from the members' own records, and the series may have further members that aren't given here. A pair of members is compared in the methods that have both. The methods disagree on it if two put it in opposite orders, each by more than any stated margin, and it's otherwise too close to tell if one is within that margin. Signs are counted likewise. A percentage is null where the mean size is within the margin. Agreement between methods doesn't show that they're right.", "quantities": [{"quantity": "the energy of Hf(solid) + 11 CH4(g) + 3 NH3(g) → Hf(CH3NCH2)(N(CH3)2)2(Cp)* + 15.5 H2(g), in eV", "methods_and_checks": ["Plane-wave PAW DFT. rev-vdW-DF2 made the structures and vibrations, from starts that learned potentials proposed, and r²SCAN+rVV10, optB88-vdW and RPBE are single points on those structures. optB88-vdW is close kin to rev-vdW-DF2, so their agreement shows little, and RPBE has no dispersion, so it binds large fragments too weakly. A star marks what is adsorbed. Each fragment is alone in its cell on a clean face, where a film that grows is crowded and rough. Energies are electronic, with no zero-point energy unless they say so. Against 9 binding energies of H, O and small molecules on Ru, Rh and Ir, derived from measurements, the mean absolute error was 0.33 eV (29% of the mean size) in rev-vdW-DF2, 0.49 (43%) in r²SCAN+rVV10, 0.33 (29%) in optB88-vdW and 0.29 (25%) in RPBE. In rev-vdW-DF2, all of them were too strong. RPBE's error is mostly that of NH₃ and two alkanes, which it binds too weakly or not at all. In rev-vdW-DF2, 7 differences between them of over 0.2 eV (0.61 on average) were 25% off, and 100% had the right sign. So rev-vdW-DF2 missed our pass mark (0.2 eV and 25%, with differences under 50% off and 85% right in sign). Trends between faces are barely tested. No measured case had a halogen, a precursor or a large ligand, or was on Mo or a compound. In all 26 whole reactions that were checked against tabulated enthalpies (of metal halides, carbonyls and RuO₄), all four methods put the way from the gaseous precursor to the film too far uphill, by a mean 1.6 to 1.9 eV a molecule (47% to 57% of the mean size). Their spread doesn't show this error, and how it's shared among the steps is unknown."], "members": [{"member": "HfN(100)", "note": "In DFT 1 of its 4 starts didn't stay whole, and the lowest of those became Hf(CH3NCH2)(N(CH3)2)(Cp)* + N(CH3)2*, so this minimum may be a high and short-lived one, whose energy is no guide to how strongly the face binds it.", "rev-vdW-DF2": 6.27, "r²SCAN+rVV10": 6.83, "optB88-vdW": 5.62, "RPBE": 11.48}, {"member": "HfSi(210)", "rev-vdW-DF2": 7.28, "r²SCAN+rVV10": 8.41, "optB88-vdW": 6.88, "RPBE": 12.28}], "agreement": {"margin": 0.05, "all methods but RPBE": {"on_each_member's_sign": {"agree": 2, "disagree": 0}, "on_each_pair's_order": {"agree": 1, "disagree": 0}}, "all methods": {"on_each_member's_sign": {"agree": 2, "disagree": 0}, "on_each_pair's_order": {"agree": 1, "disagree": 0}}, "r²SCAN+rVV10 against rev-vdW-DF2": {"on_each_member's_sign": {"agree": 2, "disagree": 0}, "on_each_pair's_order": {"agree": 1, "disagree": 0}, "mean_difference": 0.845, "mean_absolute_difference_as_percent_of_the_mean_size": 12.5, "mean_absolute_difference_in_changes_between_members_as_percent_of_their_mean_size": 56.4}, "optB88-vdW against rev-vdW-DF2": {"on_each_member's_sign": {"agree": 2, "disagree": 0}, "on_each_pair's_order": {"agree": 1, "disagree": 0}, "mean_difference": -0.525, "mean_absolute_difference_as_percent_of_the_mean_size": 7.7, "mean_absolute_difference_in_changes_between_members_as_percent_of_their_mean_size": 24.8}, "RPBE against rev-vdW-DF2": {"on_each_member's_sign": {"agree": 2, "disagree": 0}, "on_each_pair's_order": {"agree": 1, "disagree": 0}, "mean_difference": 5.11, "mean_absolute_difference_as_percent_of_the_mean_size": 75.4, "mean_absolute_difference_in_changes_between_members_as_percent_of_their_mean_size": 20.8}}}]}